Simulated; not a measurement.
{"formula": "CaPO3", "space_group": "P2_1/c", "property": "band gap under pressure", "method": {"name": "r²SCAN, from cells of slightly less and more volume with the shape and atoms relaxed, at 0 K", "program": "dft", "known_error": "In our tests of r²SCAN on nine mostly stiff crystals without moments, the gap's dE/d ln V was on average 1.0 eV from the measured one and its dE/dP 7 meV per GPa, though a soft crystal's error per GPa can be many times that."}, "notes": ["The remaining notes are on the crystal's structure and ground state.", "The gap in r²SCAN is typically 20 to 30% too narrow, by our tests."], "caution": "Some of these results are doubtful; see the notes after them.", "values": {"gap_slope_with_pressure_meV_per_GPa": null, "gap_slope_with_log_volume_eV": null, "least_direct_gap_slope_with_log_volume_eV": null, "hydrostatic_bulk_modulus_GPa": 29.7}, "structure": {"cell": {"a": 5.927, "b": 5.381, "c": 10.55, "beta": 114.09}, "sites": [["Ca", "4e", 0.2104, 0.0534, 0.1851], ["P", "4e", 0.3378, 0.5775, 0.417], ["O", "4e", 0.1836, 0.6944, 0.4877], ["O", "4e", 0.1801, 0.1284, 0.8204], ["O", "4e", 0.443, 0.7523, 0.3398]], "relaxed_in": "r²SCAN", "starting_structure": "a calculated one from the Alexandria database"}, "ground_state": {"method": "r²SCAN", "program": "dft", "energy_above_hull_meV_per_atom": 107, "band_gap_eV": 6.02, "magnetic_order": "none"}, "notes_on_the_results": {"notes": ["With 2% less and more volume (steps of 0.02 in ln V), and the shape and atoms relaxed, the pressure changes by +0.59 and −0.60 GPa, which is a bulk modulus of 29.7 GPa. Each 1% of volume changes a by 0.14%, b by 0.83% and c by 0.01%, and the angles too.", "The r²SCAN gap changes by +46 meV when squeezed and by −58 meV when stretched. Those make no single slope. The squeezed side alone gives a dE/d ln V of −2.29 eV and the stretched side −2.92, and neither counts as a result.", "The least direct gap changes by +42 meV when squeezed and by −81 meV when stretched. Those make no single slope. The squeezed side alone gives a dE/d ln V of −2.12 eV and the stretched side −4.06, and neither counts as a result."]}, "run_times": {"this_property": ["r²SCAN relaxation in a fixed cell, 7 runs (20 atoms, 120 k-points): from 13 s (2 steps) to 23 s (7 steps) on 16 vCPUs (AMD EPYC), summing to 2.1 min.", "r²SCAN single point with band energies, 3 runs (20 atoms, 36 k-points): from 9 s to 11 s (both of those: bands at 47 k-points) on 16 vCPUs (AMD EPYC), summing to 29 s.", "Together these used 42 vCPU-minutes."]}}